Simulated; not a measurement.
{"formula": "Ta2FeCoRh2Zn2", "space_group": "P-4m2", "property": "optical response and colour of a metal", "method": {"name": "r²SCAN", "program": "dft", "known_error": "In our tests on 21 metals, its reflectance near 633 nm missed the measured one by 4 percentage points in the median, but by 19 to 28 in copper, TiN and AuAl₂, and in an earlier test by 38 in VN."}, "notes": ["The spectrum is that of independent particles, without local fields or spin–orbit coupling. The free electrons' damping isn't calculated, but taken as 0.1 eV. The transitions between bands are smeared by 0.1 eV, and their lifetimes, which would smooth peaks and dips, are left out.", "A reflectance is a flat surface's at normal incidence, and the colour is that of its mirror reflection in daylight. They and ε are means over polarisations. The film is free-standing and has that mean ε, and the sunlight is AM1.5G. The sphere is far smaller than the wavelength, and a value for a range is a mean over photon energy. The dip is the lowest clear local minimum from 390 to 750 nm, and its place is only rough.", "These are the figures of the magnetic order that is given, and can change much with that order. The plasma energy and colour can be far off if the moments are false.", "The lowest plasmon is taken as the first energy at which ε₁ rises through zero with an ε₂ under 2, or under 5 if that zero is sharp. The strongest peak of energy loss can lie far higher. Over 8 eV ε₁ often grazes zero, so the plasmon can be many eV wide, and another zero could have counted. Its energy hasn't been tested against measurement.", "The remaining notes are on the crystal's structure and ground state.", "r²SCAN puts the magnetic metals Cr, Fe and Co too low in energy beside many of their compounds, so one that has been made can seem unstable, most of all where that element is among its competing phases.", "r²SCAN can give a metal moments that are too large, or that the real one lacks, and can choose the wrong order."], "values": {"unscreened_plasma_energy_of_free_electrons_eV": 3.46, "polarisation_of_plasmon_and_onset": "none, as they are those of the mean ε", "lowest_plasmon_eV": 16.23, "interband_onset_eV": null, "reflectance_percent": {"450 nm": 50, "550 nm": 51, "633 nm": 51, "650 nm": 50}, "permittivity_at_633_nm": {"ε1": 14, "ε2": 23}, "dip_in_reflectance": {"wavelength_nm": 720, "reflectance_percent": 49}, "interband_ε2": {"0.5 eV": 32, "0.75 eV": 34, "1 eV": 24, "1.25 eV": 23, "1.5 eV": 21, "2 eV": 23, "3 eV": 22, "5 eV": 11}, "colour_CIELAB": {"L*": 77, "a*": 0, "b*": 1, "C*": 1}, "sunlight_absorbed_by_an_opaque_piece_percent": 48, "daylight_through_a_10_nm_film_percent": 19, "width_of_hyperbolic_range_eV": 0.0, "absorption_of_a_small_sphere_in_water_um2_per_um3": {"400 to 700 nm": 8.9, "700 to 1350 nm": 4.4}, "mean_interband_ε2_from_800_to_2500_nm": 27}, "structure": {"cell": {"a": 4.271, "c": 6.07}, "sites": [["Ta", "2g", 0, 0.5, 0.2483], ["Fe", "1a", 0, 0, 0], ["Co", "1c", 0.5, 0.5, 0.5], ["Rh", "1b", 0.5, 0.5, 0], ["Rh", "1d", 0, 0, 0.5], ["Zn", "2g", 0, 0.5, 0.749]], "relaxed_in": "r²SCAN", "starting_structure": "a calculated one from the Open Quantum Materials Database"}, "ground_state": {"method": "r²SCAN", "program": "dft", "energy_above_hull_meV_per_atom": 67, "magnetic_order": "ferrimagnetic"}, "notes_on_the_results": {"notes": ["The mean ε₁ first rises through zero at 0.52 eV, but with an ε₂ of 41 that is too damped to count as a plasmon. The lowest zero that is sharp, or has little loss, is the plasmon at 16.23 eV.", "Up to 8 eV, the mean ε₂ of the transitions between bands has local peaks of 38 at 0.6 eV and 25 at 3.4 eV. It is already over 1 at 0.3 eV, the lowest energy that is looked at, so no onset is given. A clear window, in which it stays under 1 just above the plasmon, is looked for only where the plasmon lies under 5 eV.", "The absorption of a small sphere of it in water has no strong, clear peak between 0.5 and 5 eV, but rises to 49 μm² per μm³ by 5 eV. The sphere's plasmon needs ε₁ near −3.5 and a small ε₂.", "From 0.73 eV to 0.91 eV, ε₁ is negative for one polarisation and positive for another, and that is the widest of several such stretches. But to count as hyperbolic it has to be larger in size than ε₂ in both, and no such range is 0.05 eV wide. Within that stretch it comes nearest at 0.84 eV, where ε is 6.5 + 28i across c and −2.1 + 36i along c."]}, "run_times": {"this_property": ["r²SCAN single point with independent-particle optics (8 atoms, 768 k-points, 384-point k-mesh for the optics, 125 bands, k·p interpolation between the k-points, spin-polarised): 2.9 min on 4 vCPUs (AMD EPYC)."]}}